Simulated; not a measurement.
{"formula": "AgTaO2F2", "space_group": "P2_1/m", "property": "electronic permittivity and Born charges", "method": {"name": "HSE06 perturbation theory, with the ions held, on the structure from r²SCAN", "program": "dft", "known_error": "In our tests of HSE06 on 19 crystals without moments, the electronic permittivity was typically 2% from the measured one, and at worst 35% too low."}, "notes": ["The indices and the reflectance, at normal incidence, hold well below the gap and above the vibrations, and the polarisability is by Clausius and Mossotti's relation. A single permittivity is a mean over directions, and the single index and the reflectance follow from the mean electronic permittivity. The principal indices are listed lowest first, and the birefringence is their spread.", "Tensors have x along a and y in the plane of a and b, and a Born tensor is that of the atom at its site's listed position, with a row for each direction of the field. An element's sites are numbered in the structure's order.", "The structure's stability wasn't tested in HSE06.", "The values leave out spin–orbit coupling.", "The remaining notes are on the crystal's structure and ground state.", "r²SCAN puts Cu's and Ag's filled d levels too high, so such a compound's gap is typically 0.8 to 1.5 eV too narrow, and can close."], "caution": "The crystal's structure or ground state is in some doubt; see the notes after the results.", "values": {"electronic_permittivity": 3.28, "refractive_index": 1.81, "principal_refractive_indices": [1.685, 1.843, 1.901], "birefringence": 0.217, "reflectance_below_the_gap": 0.083, "electronic_polarisability_Å3_per_formula_unit": 8.91, "electronic_permittivity_tensor": [[3.15, 0, 0.38], [0, 3.4, 0], [0.38, 0, 3.3]], "born_charges_e": [{"site": "Ag", "mean": 1.42, "tensor": [[1.32, 0, 0.14], [0, 1.25, 0], [0.11, 0, 1.69]]}, {"site": "Ta", "mean": 5.76, "tensor": [[5.34, 0, 0.53], [0, 6.64, 0], [0.55, 0, 5.3]]}, {"site": "O1", "mean": -1.98, "tensor": [[-2.26, 0, -1.57], [0, -1.12, 0], [-1.42, 0, -2.57]]}, {"site": "O2", "mean": -2.66, "tensor": [[-1.54, 0, -0.61], [0, -4.94, 0], [-0.62, 0, -1.5]]}, {"site": "F1", "mean": -1.24, "tensor": [[-1.11, 0, 0.71], [0, -0.79, 0], [0.71, 0, -1.82]]}, {"site": "F2", "mean": -1.29, "tensor": [[-1.74, 0, 0.8], [0, -1.03, 0], [0.67, 0, -1.1]]}]}, "structure": {"cell": {"a": 6.184, "b": 3.795, "c": 7.375, "beta": 86.86}, "sites": [["Ag", "2e", 0.1228, 0.25, 0.3874], ["Ta", "2e", 0.3448, 0.25, 0.8616], ["O", "2e", 0.1549, 0.25, 0.6881], ["O", "2e", 0.5944, 0.25, 0.0902], ["F", "2e", 0.1421, 0.25, 1.0703], ["F", "2e", 0.6052, 0.25, 0.6981]], "relaxed_in": "r²SCAN", "starting_structure": "a calculated one from the Open Quantum Materials Database"}, "ground_state": {"method": "r²SCAN", "program": "dft", "energy_above_hull_meV_per_atom": 19, "magnetic_order": "none"}, "notes_on_the_results": {"notes": ["The remaining notes are on the crystal's structure and ground state.", "The crystal's relaxation moved far from the starting structure."]}, "run_times": {"this_property": ["HSE06 single point (12 atoms, 16 k-points): 14 s on 16 vCPUs (Intel Xeon).", "HSE06 DFPT permittivity and Born charges with their ground state (12 atoms, 16 k-points, further k-points of its own for the field's response): 2.2 min on 16 vCPUs (Intel Xeon).", "Together these used 40 vCPU-minutes."]}}